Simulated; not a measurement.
{"formula": "La2Mg4IrAg", "space_group": "Amm2", "property": "relaxed structure and formation energy", "method": {"name": "r²SCAN", "program": "dft", "known_error": "On alloys and other crystals with few anions or none in our tests, it missed measured formation enthalpies by 0.05 eV per atom and volumes by 1.5% on average. Its competing phases and elements may have used any of our builds. Put on one zero, their energies agreed within 0.13 meV per atom in nine of ten, but about one magnetic run in fifty ended in another state."}, "notes": ["A learned potential took the relaxation's first steps, and DFT finished it. No distortion of lower symmetry was looked for, except any that an order of spins or orbitals brings, so the crystal may be unstable against one.", "The values with spin–orbit coupling rest on a further run, with no atom moved. All the others leave it out.", "The hull is built from a list of measured and predicted phases of these elements, in the same method. Most of those were relaxed by a learned potential and then loosely by DFT, which in a few left the potential's cell as it was.", "In our tests the cohesive energies of 22 transition metals missed by 0.4 eV per atom on average, and a compound carries its elements' errors in proportion.", "The states at the Fermi level are averaged over about 0.1 eV.", "A label such as La1 counts that element's sites, in the structure's order.", "The formation energy is relative to double hcp La, hcp Mg, fcc Ir and fcc Ag.", "Our list of phases has no other structure of this formula, so none was compared."], "values": {"formation_energy_eV_per_atom": -0.365, "energy_above_hull_meV_per_atom": 9, "cohesive_energy_eV_per_atom": 3.45, "band_gap_eV": 0.0, "states_at_fermi_level_per_eV_per_atom": 0.5, "unenhanced_sommerfeld_coefficient_mJ_per_K2_per_mol_of_atoms": 1.18, "density_g_per_cm3": 5.83, "volume_Å3_per_atom": 24.03, "magnetic_order": "none", "formation_energy_with_spin_orbit_eV_per_atom": -0.358, "band_gap_with_spin_orbit_eV": 0.0, "states_at_fermi_level_with_spin_orbit_per_eV_per_atom": 0.5, "dimensions_of_bonding": 3, "is_polar": true, "nearest_neighbours_Å": {"Mg–Ir": 2.77, "Mg–Ag": 2.89, "La–Ir": 2.93, "La–Ag": 3.0}, "neighbours": {"La1": "3 Ir (1 at 2.93 and 2 at 3.18 Å) and 10 Mg (2 at 3.36, 4 at 3.44 and 4 at 3.51 Å)", "La2": "3 Ag (1 at 3.00 and 2 at 3.13 Å) and 10 Mg (2 at 3.46, 4 at 3.57 and 4 at 3.58 Å)", "Mg1": "2 Ir at 2.77 Å, 1 Ag at 2.90 Å, 4 Mg (2 at 3.09, 1 at 3.13 and 1 at 3.37 Å) and 5 La (1 at 3.36, 2 at 3.51 and 2 at 3.57 Å)", "Mg2": "1 Ir at 2.79 Å, 2 Ag at 2.89 Å, 4 Mg (2 at 3.09, 1 at 3.37 and 1 at 3.46 Å) and 5 La (2 at 3.44, 1 at 3.46 and 2 at 3.58 Å)", "Ir": "6 Mg (4 at 2.77 and 2 at 2.79 Å) and 3 La (1 at 2.93 and 2 at 3.18 Å)", "Ag": "6 Mg (4 at 2.89 and 2 at 2.90 Å) and 3 La (1 at 3.00 and 2 at 3.13 Å)"}, "lowest_mixture_of_other_formulas": [{"formula": "LaMg4Ag", "space_group": "P-62m", "share_of_atoms": 0.375, "formation_energy_eV_per_atom": -0.183, "structure_is_by_analogy": true}, {"formula": "LaMgIr", "space_group": "Pnma", "share_of_atoms": 0.375, "formation_energy_eV_per_atom": -0.655, "structure_is_from": "Alexandria"}, {"formula": "LaMg2Ag", "space_group": "Cmcm", "share_of_atoms": 0.25, "formation_energy_eV_per_atom": -0.238, "structure_is_from": "OQMD"}], "energy_above_that_mixture_meV_per_atom": 9}, "structure": {"cell": {"a": 8.39, "b": 4.378, "c": 10.465}, "sites": [["La", "2a", 0, 0, 0], ["La", "2b", 0.5, 0, 0.1194], ["Mg", "4c", 0.1863, 0, 0.7156], ["Mg", "4c", 0.2937, 0, 0.4058], ["Ir", "2a", 0, 0, 0.2802], ["Ag", "2b", 0.5, 0, 0.8328]], "relaxed_in": "r²SCAN", "before_relaxation": {"source": "a calculated one from the Open Quantum Materials Database", "space_group": "Amm2", "cell": {"a": 8.407, "b": 4.34, "c": 10.526}, "sites": [["La", "2a", 0, 0, 0], ["La", "2b", 0.5, 0, 0.1243], ["Mg", "4c", 0.1864, 0, 0.7172], ["Mg", "4c", 0.2941, 0, 0.4122], ["Ir", "2a", 0, 0, 0.2891], ["Ag", "2b", 0.5, 0, 0.8363]]}}, "notes_on_the_results": {"notes": ["No lower state came from starting with parallel spins."]}, "run_times": {"relaxation_and_ground_state": ["The learned potential PET-MAD, first guess at the structure, which DFT may not use (8 atoms): 17 s on 4 vCPUs (AMD EPYC).", "r²SCAN single point, 5 runs (8 atoms): from 14 s (240 k-points, light settings) to 35 s (240 k-points, spin-polarised, light settings) on 4 vCPUs (AMD EPYC), summing to 2.3 min.", "r²SCAN relaxation (8 atoms, 240 k-points, 7 steps): 19 s on 16 vCPUs (AMD EPYC).", "r²SCAN single point with band energies (8 atoms, 240 k-points, bands at 193 k-points): 14 s on 16 vCPUs (AMD EPYC).", "r²SCAN single point with density of states (8 atoms, 108 k-points, 864-point k-mesh for the density of states): 13 s on 16 vCPUs (AMD EPYC).", "r²SCAN+SOC single point with density of states (8 atoms, 108 k-points, 864-point k-mesh for the density of states): 32 s on 16 vCPUs (AMD EPYC).", "Together these used 31 vCPU-minutes."]}}